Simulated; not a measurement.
{"material": "Pt(001) on HfO₂(−111) (baddeleyite structure)", "family": "metal films on oxides and halides", "design": {"metal": "Pt(001)", "substrate": "HfO2(-111)"}, "interface": "Pt(001) on HfO₂(−111) (baddeleyite structure)", "metal_structure": "fcc", "model": "A clean film on a clean face, at 0 K. It is strained to a common cell with at least six of its atoms to a layer, and never to a smaller one or a multiple of that, even where the two lattices match, so it usually meets the face at many different sites. The work of adhesion is the work to part them, or twice the metal's surface energy if that is less. The contact angle follows from it by the Young–Dupré equation.", "method": "r²SCAN+rVV10 with PAW at 450 eV, in the DFT code. The learned potential PET-MAD searched for the face's reconstruction and the film's placing, and DFT relaxed the lowest that it found, with the ceramic's lower half held and the film's outer layers rigid. There is no dipole correction. Each material's crystal and surface energy, and an insulator's band edges, were calculated once beforehand, and aren't among this design's timed runs.", "check_against_measurements": {"summary": "The work of adhesion was compared with published wetting, mostly read at second hand (Harding 1970, Ogino 1973, Li 1992, Gladkikh 2015, and others). Nearly all is of liquid drops, whose works were divided by 0.78, the median ratio of the liquids' measured tensions to the calculated surface energies. On 46 pairs, changes were 0.73 J/m² off, against 0.84 for predicting none, but changes of substrate alone were no better than predicting none, and Fe, Co and Ni on silica came out about 1 J/m² too low. So the least change is supported only for a change of metal. A single contact angle, fitted to all pairs, does better, at 0.60. Pairs that reacted in the laboratory were left out, though some are allowed here, such as Ti on MgO. The angle was not scored, and the height and the barrier are unchecked. Three pairs that were found later, on Y₂O₃ and BaTiO₃, were missed by 0.4 to 0.6 J/m², and leave those figures nearly as they are. Only 16 of the listed crystals were compared, so the rest are unchecked, as are films of Sb, Bi and compounds.", "properties": {"work of adhesion": {"bar": "missed, with an error in a change of 0.73 J/m² where at most 0.45 was allowed, and 73% of signs right where 80% were needed", "least_change_taken_as_resolved": "0.8 J/m²"}}, "failed": {"a work of adhesion's change between two substrates": "an error in a change of 0.68 J/m², against a bar of 0.45 and 0.60 for predicting no change"}}, "known_limit": "The work to part is the strained film's, while the metal's surface energy is the unstrained one. The contact angle, the cap on the work of adhesion and any interface energy therefore mix the two, and may be biased where the strain changes the film's area by over 5%, as it does in this cell. The size of that bias wasn't calculated.", "work_of_adhesion_J_per_m2": 1.42, "work_to_part_J_per_m2": 1.42, "work_to_part_before_sides_relax_J_per_m2": 2.0, "work_to_part_by_PET_MAD_J_per_m2": 0.75, "given_back_as_sides_relax_J_per_m2": {"film": 0.11, "ceramic": 0.47}, "contact_angle_degrees": 116, "metal_surface_energy_J_per_m2": 2.5, "ceramic_surface_energy_mean_of_both_faces_J_per_m2": 1.49, "first_layer_above_highest_ceramic_atom_angstrom": 1.58, "first_layer_to_nearest_ceramic_atom": {"Pt–O": {"least_angstrom": 2.03, "mean_angstrom": 2.57, "film_atoms": 18, "film_atoms_near_the_least": 10, "near_means_within_angstrom": 0.35}, "Pt–Hf": {"least_angstrom": 2.8, "mean_angstrom": 3.1, "film_atoms": 18, "film_atoms_near_the_least": 11, "near_means_within_angstrom": 0.35}}, "in_the_top_angstrom_of_a_cell_of_the_bare_face": "4 O and 1 Hf", "area_angstrom2": 131.0, "film_principal_strains": [0.0046, -0.0602], "angle_as_laid_between_film_shortest_in_plane_bond_and_face_shortest_repeat_degrees": 15.4, "k_mesh": [4, 2, 1], "electron_barrier_with_HSE06_edges_eV": 2.78, "ceramic_HSE06_gap_on_its_mesh_eV": 5.71, "barrier_range_over_the_middle_atoms_eV": 0.9, "barrier_definition": "The bulk's HSE06 conduction edge, lined up on the electrostatic potential at the slab's middle atoms, less the slab's r²SCAN+rVV10 Fermi level. The range is the span of those atoms' line-ups. That span is between single sites of a thin, relaxed slab, and isn't the mean's error. In 173 test designs the innermost atoms alone moved the mean by at most about 0.25 eV.", "bulk_HSE06_and_r2SCAN_edges_seconds_on_16_CPUs": 60, "crystals": ["HfO₂ is indexed in P21/c, with a = 5.092 Å, b = 5.184 Å, c = 5.259 Å, β = 99.3°, as DFT relaxed it."], "structure_relaxed_by_PET_MAD": {"cell_angstrom": [[-3.48, 6.513, 0.0], [-16.626, -6.513, 0.0], [0.0, 0.0, 27.531]], "elements": ["O", "O", "O", "O", "O", "O", "O", "O", "O", "Hf", "Hf", "Hf", "O", "O", "O", "Hf", "Hf", "Hf", "Hf", "Hf", "Hf", "O", "O", "O", "Hf", "Hf", "Hf", "O", "O", "O", "O", "O", "O", "O", "O", "O", "O", "O", "O", "O", "O", "O", "O", "O", "O", "Hf", "Hf", "Hf", "O", "O", "O", "Hf", "Hf", "Hf", "Hf", "Hf", "Hf", "O", "O", "O", "Hf", "Hf", "Hf", "O", "O", "O", "O", "O", "O", "O", "O", "O", "O", "O", "O", "O", "O", "O", "O", "O", "O", "Hf", "Hf", "Hf", "O", "O", "O", "Hf", "Hf", "Hf", "Hf", "Hf", "Hf", "O", "O", "O", "Hf", "Hf", "Hf", "O", "O", "O", "O", "O", "O", "O", "O", "O", "Pt", "Pt", "Pt", "Pt", "Pt", "Pt", "Pt", "Pt", "Pt", "Pt", "Pt", "Pt", "Pt", "Pt", "Pt", "Pt", "Pt", "Pt", "Pt", "Pt", "Pt", "Pt", "Pt", "Pt", "Pt", "Pt", "Pt", "Pt", "Pt", "Pt", "Pt", "Pt", "Pt", "Pt", "Pt", "Pt", "Pt", "Pt", "Pt", "Pt", "Pt", "Pt", "Pt", "Pt", "Pt", "Pt", "Pt", "Pt", "Pt", "Pt", "Pt", "Pt", "Pt", "Pt", "Pt", "Pt", "Pt", "Pt", "Pt", "Pt", "Pt", "Pt", "Pt", "Pt", "Pt", "Pt", "Pt", "Pt", "Pt", "Pt", "Pt", "Pt"], "positions_angstrom": [[-11.702, 1.59, 5.5], [-4.999, 1.59, 5.5], [-14.924, -4.924, 5.5], [-8.753, 2.442, 5.941], [-2.051, 2.442, 5.941], [-11.975, -4.071, 5.941], [-6.738, -0.732, 6.031], [-3.516, 5.781, 6.031], [-13.44, -0.733, 6.031], [-6.756, 1.502, 6.378], [-16.68, -5.011, 6.378], [-13.458, 1.502, 6.378], [-6.609, 3.618, 6.38], [-16.533, -2.896, 6.38], [-9.831, -2.896, 6.38], [-8.599, 4.388, 6.647], [-18.523, -2.125, 6.647], [-11.821, -2.125, 6.647], [-5.298, 5.097, 6.925], [-15.222, -1.416, 6.925], [-8.52, -1.416, 6.925], [-3.756, -0.54, 6.684], [-17.16, -0.54, 6.684], [-10.458, -0.54, 6.684], [-10.348, 1.513, 6.936], [-3.646, 1.513, 6.936], [-13.57, -5.0, 6.936], [-10.55, 3.661, 7.434], [-3.848, 3.661, 7.434], [-13.772, -2.853, 7.434], [-8.352, 0.548, 7.64], [-1.65, 0.548, 7.64], [-15.055, 0.548, 7.64], [-12.287, 1.445, 7.983], [-5.585, 1.445, 7.983], [-15.509, -5.068, 7.983], [-8.364, 4.091, 8.615], [-18.288, -2.422, 8.615], [-11.586, -2.422, 8.615], [-5.583, 4.788, 8.985], [-15.507, -1.725, 8.985], [-8.805, -1.725, 8.985], [-10.072, 1.727, 9.221], [-3.37, 1.727, 9.221], [-13.294, -4.787, 9.221], [-6.836, -2.6, 9.527], [-3.614, 3.913, 9.527], [-13.538, -2.6, 9.527], [-6.632, -0.571, 9.63], [-3.41, 5.942, 9.63], [-13.334, -0.571, 9.63], [-8.576, 0.314, 9.787], [-1.874, 0.314, 9.787], [-15.278, 0.314, 9.787], [-12.046, 0.984, 9.957], [-5.344, 0.984, 9.957], [-15.268, -5.53, 9.957], [-7.275, 1.882, 10.093], [-17.221, -4.644, 10.106], [-13.974, 1.875, 10.092], [-7.092, 3.895, 10.25], [-17.015, -2.626, 10.233], [-10.318, -2.627, 10.236], [-3.84, -0.427, 10.546], [-17.229, -0.434, 10.526], [-10.54, -0.437, 10.54], [-11.814, 3.0, 10.802], [-5.116, 3.033, 10.822], [-15.036, -3.505, 10.757], [-9.009, 3.744, 11.129], [-2.328, 3.766, 11.13], [-12.225, -2.792, 11.12], [-1.664, -0.176, 11.817], [-15.057, -0.022, 11.815], [-8.372, -0.056, 11.784], [-12.268, 0.719, 12.154], [-5.589, 0.749, 12.129], [-15.472, -5.733, 12.098], [-6.855, 4.164, 12.391], [-16.732, -2.35, 12.321], [-10.072, -2.386, 12.358], [-3.618, -0.146, 12.675], [-17.021, -0.185, 12.658], [-10.312, -0.177, 12.679], [-10.156, 1.845, 12.978], [-3.456, 1.876, 12.849], [-13.367, -4.684, 13.0], [-12.079, 2.725, 12.935], [-5.401, 2.73, 12.965], [-15.315, -3.78, 12.92], [-8.83, 3.428, 13.152], [-2.057, 3.387, 13.124], [-12.04, -3.128, 13.131], [-7.297, -2.241, 13.168], [-4.133, 4.243, 13.585], [-13.964, -2.248, 13.13], [-3.824, 6.373, 13.385], [-13.808, -0.228, 13.396], [-7.099, -0.203, 13.362], [-7.302, 1.97, 13.634], [-17.231, -4.555, 13.436], [-13.962, 1.961, 13.697], [-5.153, -1.084, 13.792], [-18.592, -1.124, 13.556], [-11.83, -1.126, 13.815], [-2.34, -0.198, 14.343], [-15.748, -0.453, 14.31], [-8.987, -0.352, 14.212], [-23.863, 4.216, 15.75], [-22.376, 1.244, 15.953], [-22.993, -1.463, 15.976], [-24.988, 1.863, 15.828], [-25.657, -0.666, 15.853], [-26.641, -3.219, 15.992], [-27.553, 2.645, 15.663], [-28.305, 0.04, 16.042], [-29.196, -2.559, 16.007], [-30.07, -5.058, 15.726], [-30.965, 0.815, 16.091], [-31.754, -1.772, 15.823], [-32.746, -4.226, 16.022], [-33.708, -6.717, 15.982], [-34.493, -1.121, 16.03], [-35.338, -3.66, 15.895], [-19.713, 0.412, 16.02], [-21.239, 3.661, 15.99], [-18.758, -1.232, 17.964], [-20.526, 2.031, 18.035], [-21.376, -0.527, 18.011], [-23.148, 2.773, 17.949], [-24.014, 0.228, 18.032], [-24.793, -2.357, 17.875], [-25.734, 3.443, 17.99], [-26.614, 0.904, 17.899], [-27.451, -1.603, 18.048], [-28.412, -4.108, 18.049], [-29.209, 1.68, 18.045], [-30.134, -0.861, 18.05], [-31.034, -3.347, 17.939], [-31.877, -5.9, 18.023], [-32.786, -0.091, 17.928], [-33.629, -2.637, 18.018], [-34.502, -5.207, 18.034], [-36.245, -1.953, 18.033], [-23.994, 4.385, 20.068], [-22.254, 1.128, 20.068], [-23.134, -1.405, 20.068], [-24.874, 1.852, 20.068], [-25.755, -0.681, 20.068], [-26.636, -3.214, 20.068], [-27.495, 2.576, 20.068], [-28.376, 0.043, 20.068], [-29.256, -2.49, 20.068], [-30.137, -5.023, 20.068], [-30.996, 0.766, 20.068], [-31.877, -1.766, 20.068], [-32.758, -4.299, 20.068], [-33.638, -6.832, 20.068], [-34.498, -1.043, 20.068], [-35.378, -3.576, 20.068], [-19.633, 0.405, 20.068], [-21.373, 3.661, 20.068], [-18.763, -1.224, 22.031], [-20.503, 2.033, 22.031], [-21.384, -0.5, 22.031], [-23.124, 2.757, 22.031], [-24.004, 0.224, 22.031], [-24.885, -2.309, 22.031], [-25.744, 3.48, 22.031], [-26.625, 0.947, 22.031], [-27.506, -1.586, 22.031], [-28.386, -4.118, 22.031], [-29.246, 1.671, 22.031], [-30.126, -0.862, 22.031], [-31.007, -3.395, 22.031], [-31.888, -5.928, 22.031], [-32.747, -0.138, 22.031], [-33.628, -2.671, 22.031], [-34.508, -5.204, 22.031], [-36.248, -1.947, 22.031]]}, "structure_relaxed_by_DFT": {"cell_angstrom": [[-3.48, 6.513, 0.0], [-16.626, -6.513, 0.0], [0.0, 0.0, 27.531]], "elements": ["O", "O", "O", "O", "O", "O", "O", "O", "O", "Hf", "Hf", "Hf", "O", "O", "O", "Hf", "Hf", "Hf", "Hf", "Hf", "Hf", "O", "O", "O", "Hf", "Hf", "Hf", "O", "O", "O", "O", "O", "O", "O", "O", "O", "O", "O", "O", "O", "O", "O", "O", "O", "O", "Hf", "Hf", "Hf", "O", "O", "O", "Hf", "Hf", "Hf", "Hf", "Hf", "Hf", "O", "O", "O", "Hf", "Hf", "Hf", "O", "O", "O", "O", "O", "O", "O", "O", "O", "O", "O", "O", "O", "O", "O", "O", "O", "O", "Hf", "Hf", "Hf", "O", "O", "O", "Hf", "Hf", "Hf", "Hf", "Hf", "Hf", "O", "O", "O", "Hf", "Hf", "Hf", "O", "O", "O", "O", "O", "O", "O", "O", "O", "Pt", "Pt", "Pt", "Pt", "Pt", "Pt", "Pt", "Pt", "Pt", "Pt", "Pt", "Pt", "Pt", "Pt", "Pt", "Pt", "Pt", "Pt", "Pt", "Pt", "Pt", "Pt", "Pt", "Pt", "Pt", "Pt", "Pt", "Pt", "Pt", "Pt", "Pt", "Pt", "Pt", "Pt", "Pt", "Pt", "Pt", "Pt", "Pt", "Pt", "Pt", "Pt", "Pt", "Pt", "Pt", "Pt", "Pt", "Pt", "Pt", "Pt", "Pt", "Pt", "Pt", "Pt", "Pt", "Pt", "Pt", "Pt", "Pt", "Pt", "Pt", "Pt", "Pt", "Pt", "Pt", "Pt", "Pt", "Pt", "Pt", "Pt", "Pt", "Pt"], "positions_angstrom": [[-11.702, 1.59, 5.5], [-4.999, 1.59, 5.5], [-14.924, -4.924, 5.5], [-8.753, 2.442, 5.941], [-2.051, 2.442, 5.941], [-11.975, -4.071, 5.941], [-6.738, -0.732, 6.031], [-3.516, 5.781, 6.031], [-13.44, -0.733, 6.031], [-6.756, 1.502, 6.378], [-16.68, -5.011, 6.378], [-13.458, 1.502, 6.378], [-6.609, 3.618, 6.38], [-16.533, -2.896, 6.38], [-9.831, -2.896, 6.38], [-8.599, 4.388, 6.647], [-18.523, -2.125, 6.647], [-11.821, -2.125, 6.647], [-5.298, 5.097, 6.925], [-15.222, -1.416, 6.925], [-8.52, -1.416, 6.925], [-3.756, -0.54, 6.684], [-17.16, -0.54, 6.684], [-10.458, -0.54, 6.684], [-10.348, 1.513, 6.936], [-3.646, 1.513, 6.936], [-13.57, -5.0, 6.936], [-10.55, 3.661, 7.434], [-3.848, 3.661, 7.434], [-13.772, -2.853, 7.434], [-8.352, 0.548, 7.64], [-1.65, 0.548, 7.64], [-15.055, 0.548, 7.64], [-12.287, 1.445, 7.983], [-5.585, 1.445, 7.983], [-15.509, -5.068, 7.983], [-8.364, 4.091, 8.615], [-18.288, -2.422, 8.615], [-11.586, -2.422, 8.615], [-5.583, 4.788, 8.985], [-15.507, -1.725, 8.985], [-8.805, -1.725, 8.985], [-10.072, 1.727, 9.221], [-3.37, 1.727, 9.221], [-13.294, -4.787, 9.221], [-6.836, -2.6, 9.527], [-3.614, 3.913, 9.527], [-13.538, -2.6, 9.527], [-6.632, -0.571, 9.63], [-3.41, 5.942, 9.63], [-13.334, -0.571, 9.63], [-8.576, 0.314, 9.787], [-1.874, 0.314, 9.787], [-15.278, 0.314, 9.787], [-12.046, 0.984, 9.957], [-5.344, 0.984, 9.957], [-15.268, -5.53, 9.957], [-7.285, 1.88, 10.102], [-17.226, -4.648, 10.107], [-13.978, 1.875, 10.095], [-7.089, 3.892, 10.244], [-17.014, -2.63, 10.231], [-10.318, -2.63, 10.227], [-3.851, -0.432, 10.532], [-17.236, -0.439, 10.514], [-10.548, -0.439, 10.523], [-11.815, 3.004, 10.789], [-5.122, 3.027, 10.801], [-15.039, -3.504, 10.737], [-9.013, 3.755, 11.122], [-2.33, 3.768, 11.118], [-12.224, -2.781, 11.108], [-1.666, -0.228, 11.786], [-15.062, -0.05, 11.784], [-8.375, -0.098, 11.757], [-12.28, 0.716, 12.133], [-5.603, 0.73, 12.116], [-15.462, -5.738, 12.089], [-6.859, 4.137, 12.384], [-16.729, -2.356, 12.315], [-10.077, -2.397, 12.35], [-3.624, -0.165, 12.657], [-17.023, -0.198, 12.644], [-10.321, -0.19, 12.657], [-10.156, 1.831, 12.917], [-3.453, 1.857, 12.774], [-13.355, -4.69, 12.956], [-12.086, 2.724, 12.917], [-5.399, 2.711, 12.956], [-15.319, -3.785, 12.928], [-8.833, 3.404, 13.131], [-2.062, 3.366, 13.105], [-12.046, -3.136, 13.109], [-7.304, -2.258, 13.153], [-4.138, 4.219, 13.544], [-13.966, -2.249, 13.092], [-3.821, 6.36, 13.352], [-13.806, -0.235, 13.356], [-7.104, -0.22, 13.326], [-7.314, 1.947, 13.618], [-17.262, -4.588, 13.348], [-13.974, 1.947, 13.656], [-5.161, -1.103, 13.765], [-18.598, -1.14, 13.523], [-11.843, -1.119, 13.786], [-2.339, -0.2, 14.296], [-15.725, -0.457, 14.267], [-8.993, -0.363, 14.162], [-23.884, 4.286, 15.745], [-22.325, 1.246, 15.89], [-23.03, -1.45, 15.924], [-24.94, 1.871, 15.763], [-25.7, -0.65, 15.828], [-26.626, -3.234, 15.948], [-27.522, 2.645, 15.655], [-28.332, 0.053, 16.0], [-29.191, -2.573, 15.951], [-30.079, -5.075, 15.703], [-30.978, 0.808, 16.044], [-31.765, -1.813, 15.79], [-32.791, -4.258, 15.991], [-33.739, -6.752, 15.912], [-34.496, -1.135, 15.987], [-35.374, -3.641, 15.763], [-19.692, 0.426, 15.982], [-21.27, 3.669, 15.964], [-18.766, -1.242, 17.924], [-20.522, 2.026, 17.984], [-21.38, -0.532, 17.937], [-23.149, 2.751, 17.91], [-24.015, 0.226, 17.961], [-24.808, -2.341, 17.838], [-25.734, 3.444, 17.927], [-26.61, 0.922, 17.866], [-27.45, -1.599, 17.986], [-28.42, -4.119, 17.988], [-29.209, 1.681, 18.003], [-30.139, -0.878, 17.977], [-31.034, -3.371, 17.887], [-31.886, -5.914, 17.958], [-32.783, -0.11, 17.876], [-33.631, -2.648, 17.967], [-34.516, -5.205, 17.975], [-36.25, -1.96, 17.96], [-24.002, 4.376, 19.981], [-22.262, 1.12, 19.981], [-23.142, -1.413, 19.981], [-24.882, 1.844, 19.981], [-25.763, -0.689, 19.981], [-26.644, -3.222, 19.981], [-27.503, 2.567, 19.981], [-28.384, 0.034, 19.981], [-29.264, -2.499, 19.981], [-30.145, -5.032, 19.981], [-31.004, 0.758, 19.981], [-31.885, -1.775, 19.981], [-32.766, -4.308, 19.981], [-33.646, -6.841, 19.981], [-34.506, -1.051, 19.981], [-35.386, -3.584, 19.981], [-19.641, 0.396, 19.981], [-21.381, 3.653, 19.981], [-18.771, -1.232, 21.944], [-20.511, 2.025, 21.944], [-21.391, -0.508, 21.944], [-23.132, 2.748, 21.944], [-24.012, 0.215, 21.944], [-24.893, -2.318, 21.944], [-25.752, 3.472, 21.944], [-26.633, 0.939, 21.944], [-27.514, -1.594, 21.944], [-28.394, -4.127, 21.944], [-29.254, 1.663, 21.944], [-30.134, -0.87, 21.944], [-31.015, -3.403, 21.944], [-31.896, -5.936, 21.944], [-32.755, -0.147, 21.944], [-33.636, -2.68, 21.944], [-34.516, -5.212, 21.944], [-36.256, -1.956, 21.944]]}, "run_times": ["search of a film's placings with PET-MAD (180 atoms): 278 s on 16 vCPUs (AMD EPYC).", "r²SCAN+rVV10 relaxation of a slab, 5 runs (72 to 180 atoms): 97 to 1,147 s each on 16 vCPUs (AMD EPYC, Intel Xeon).", "r²SCAN+rVV10 levels of a slab (180 atoms): 471 s on 16 vCPUs (AMD EPYC)."]}